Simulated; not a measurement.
{"formula": "PdSnSe3", "space_group": "C2/m", "property": "Seebeck coefficient against doping and temperature", "of": {"carriers": "electrons"}, "method": {"name": "Boltzmann equation at a constant relaxation time, on HSE06's bands with spin–orbit coupling, as our own script fitted them to its levels and r²SCAN's", "program": "The DFT code and BoltzTraP2 26.3.1", "known_error": "In our tests on 16 doped crystals with gaps under 1 eV in r²SCAN, it missed 66 measured coefficients by 20 μV/K in the median, and nine in ten by under 70."}, "notes": ["BoltzTraP2 interpolated the bands from 316 k-points that symmetry leaves distinct, and misses further points near the edges by about 2 meV.", "Each mass is that of one parabolic band with as many electrons and the same conductivity or Seebeck coefficient.", "The values without an axis are for grains of all orientations side by side. In so low a symmetry the axes are the conductivity's principal ones, which are found anew at each doping and temperature.", "While one sign of carrier conducts, the coefficient depends on how the relaxation time changes with energy, and not on its length. The second set of values has scattering in proportion to the density of states, which in doped crystals missed measurements by more, nearly always falling short, and sometimes had the wrong sign.", "Doping only moves the Fermi level in the static crystal's bands, which is crude at 10²¹ per cm³. Phonon drag and polarons are left out, and whether the crystal can be so doped or so heated isn't calculated."], "caution": "Some of these results are doubtful; see the notes after them.", "values": {"net_doping_per_cm3": [1e+18, 1e+19, 1e+20, 1e+21], "seebeck_coefficient_microvolt_per_K": {"300 K": [-435, -243, -88, -38], "600 K": [-533, -337, -159, -73], "900 K": [-604, -407, -222, -104]}, "seebeck_coefficient_with_scattering_by_density_of_states_microvolt_per_K": {"300 K": [-379, -191, -49, 44], "600 K": [-469, -274, -98, 33], "900 K": [-526, -328, -141, 8]}, "seebeck_coefficient_by_axis_microvolt_per_K": {"best conducting": {"300 K": [-435, -243, -88, -35], "600 K": [-532, -336, -159, -71], "900 K": [-603, -406, -221, -105]}, "second": {"300 K": [-434, -242, -88, -35], "600 K": [-531, -335, -157, -65], "900 K": [-599, -402, -216, -91]}, "third": {"300 K": [-439, -247, -92, -59], "600 K": [-542, -346, -170, -103], "900 K": [-625, -429, -247, -139]}}, "conductivity_over_relaxation_time_1e18_per_ohm_m_s": {"300 K": [0.081, 0.79, 7.1, 41], "600 K": [0.071, 0.7, 6.5, 38], "900 K": [0.059, 0.58, 5.4, 33]}, "conductivity_over_relaxation_time_by_axis_1e18_per_ohm_m_s": {"best conducting": {"300 K": [0.11, 1.1, 9.9, 54], "600 K": [0.098, 0.97, 8.9, 50], "900 K": [0.081, 0.8, 7.4, 45]}, "second": {"300 K": [0.11, 1.0, 9.3, 51], "600 K": [0.092, 0.91, 8.3, 46], "900 K": [0.075, 0.74, 6.8, 40]}, "third": {"300 K": [0.025, 0.25, 2.3, 17], "600 K": [0.023, 0.23, 2.2, 16], "900 K": [0.02, 0.2, 1.9, 15]}}, "undoped_seebeck_coefficient_microvolt_per_K": {"900 K": -438}, "undoped_seebeck_coefficient_with_scattering_by_density_of_states_microvolt_per_K": {"900 K": -622}, "undoped_seebeck_coefficient_by_axis_microvolt_per_K": {"best conducting": {"900 K": -606}, "second": {"900 K": -500}, "third": {"900 K": 75}}, "undoped_conductivity_over_relaxation_time_1e18_per_ohm_m_s": {"900 K": 0.0011}, "undoped_conductivity_over_relaxation_time_by_axis_1e18_per_ohm_m_s": {"best conducting": {"900 K": 0.0013}, "second": {"900 K": 0.0013}, "third": {"900 K": 0.0006}}, "undoped_carriers_of_each_sign_per_cm3": {"900 K": 1.4e+16}, "fermi_level_above_the_conduction_band_bottom_eV": {"300 K": [-0.07, 0.0, 0.11, 0.37], "600 K": [-0.19, -0.07, 0.08, 0.34], "900 K": [-0.35, -0.17, 0.03, 0.3]}, "conductivity_mass_in_electron_masses": {"300 K": [0.35, 0.35, 0.39, 0.69], "600 K": [0.4, 0.4, 0.44, 0.75], "900 K": [0.48, 0.48, 0.52, 0.84]}, "seebeck_mass_in_electron_masses": {"300 K": [0.64, 0.64, 0.67, 1.3], "600 K": [0.68, 0.68, 0.72, 1.3], "900 K": [0.78, 0.79, 0.83, 1.3]}, "highest_power_factor_over_relaxation_time_1e10_W_per_m_K2_s": {"300 K": 6.0, "600 K": 20, "900 K": 37}, "doping_at_that_power_factor_per_cm3": {"300 K": 4e+19, "600 K": 1e+21, "900 K": 1e+21}, "seebeck_coefficient_at_that_power_factor_microvolt_per_K": {"300 K": -134, "600 K": -73, "900 K": -104}, "with_a_coefficient_of_at_least_100_microvolt_per_K": {"highest_power_factor_over_relaxation_time_1e10_W_per_m_K2_s": {"600 K": 17}, "doping_at_that_power_factor_per_cm3": {"600 K": 2e+20}, "seebeck_coefficient_at_that_power_factor_microvolt_per_K": {"600 K": -127}}, "gap_of_these_bands_eV": 1.42}, "structure": {"cell": {"a": 15.346, "b": 3.754, "c": 9.606, "beta": 107.01}, "sites": [["Pd", "4i", 0.1212, 0, 0.4732], ["Sn", "4i", 0.4132, 0, 0.1876], ["Se", "4i", 0.1328, 0, 0.9952], ["Se", "4i", 0.3135, 0, 0.3605], ["Se", "4i", 0.4131, 0, 0.701]], "relaxed_in": "r²SCAN+rVV10", "starting_structure": "a calculated one from the Alexandria database"}, "ground_state": {"method": "r²SCAN+rVV10", "program": "dft", "energy_above_hull_meV_per_atom": 46, "magnetic_order": "none"}, "notes_on_the_results": {"notes": ["The bands are r²SCAN's, corrected by a fit to HSE06's own levels at 51 k-points. Near the edges the fit misses a point that is left out of it by about 18 meV, on average.", "The bands have a gap of 1.42 eV, against a gap of 0.84 eV in r²SCAN with spin–orbit coupling.", "Within 0.3 eV of their bottom, the conduction bands have minima at a point near k = (0, 0.23, 0.5) (2 valleys). Here k is in the reciprocal axes of the conventional cell. Near the valence band's top the fit misses one of HSE06's own levels by 54 meV. Valleys with a barrier of under 15 meV between them count as one.", "The undoped values hang on the gap, and the coefficient above all on the assumption that electrons and holes have the same relaxation time. At 900 K they hold only for a perfect crystal, since a real one's defects can outnumber so few carriers. At 300 and 600 K the gap is too wide for the sums to give them.", "The highest power factor is sought among the dopings of 10¹⁷ to 10²¹ per cm³ that give the coefficient the carriers' own sign, and leave the Fermi level within 0.5 eV of the gap. At 600 and 900 K it is still rising at one of those limits. At 600 K its coefficient is under 100 μV/K in size, so the carriers' own conduction of heat would leave a poor thermoelectric.", "The remaining notes are on the crystal's structure and ground state.", "At its size, the gap in r²SCAN+rVV10 is typically 20 to 40% too narrow, by our tests, and can be under half the real one."]}, "run_times": {"this_property": ["r²SCAN single point, 2 runs (10 atoms): 13 s (36 k-points) and 19 s (144 k-points) on 4 vCPUs (AMD EPYC).", "r²SCAN single point with band energies (10 atoms, 96 k-points, bands at 140 k-points): 14 s on 16 vCPUs (AMD EPYC).", "r²SCAN single point with band energies (10 atoms, 96 k-points, bands at 15 k-points): 21 s on 4 vCPUs (AMD EPYC).", "r²SCAN+SOC single point with band energies, 8 runs (10 atoms, 81 k-points): from 18 s (bands at 16 k-points) to 40 s (bands at 79 k-points) on 16 vCPUs (AMD EPYC), summing to 4.0 min.", "Gaussian-process model of a hybrid's correction to the bands, 4 runs: 1 s each on 4 vCPUs (Intel Xeon), summing to 4 s.", "HSE06+SOC single point with band energies, 6 runs (10 atoms, 25 k-points, light settings): from 61 s to 76 s (both of those: bands at 6 k-points) on 32 vCPUs (AMD EPYC), summing to 6.7 min.", "BoltzTraP2, band interpolation and Boltzmann transport (10 atoms, 10 bands, 316 irreducible k-points): 4 s on 4 vCPUs (Intel Xeon).", "BoltzTraP2, band interpolation and search for valleys (10 atoms, 10 bands, 316 irreducible k-points): 3 s on 4 vCPUs (Intel Xeon).", "Together these used 4.8 vCPU-hours."]}}